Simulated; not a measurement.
{"formula": "Sc6InAs2Te3", "space_group": "C2/m", "property": "orbital make-up of the electronic states", "method": {"name": "r²SCAN, with Löwdin's projections of the states", "program": "our DFT code", "known_error": "In our tests on 61 crystals, our DFT code and VASP agreed within 0.05 eV on a centre and 1 point on a share nine times in ten, but another choice of orbitals often changes a share by 10 to 60% of itself, and typically moves a centre by 0.1 eV, or by 0.3 for an early metal's d and 0.7 for a metal's p."}, "notes": ["Our DFT code projects the states on free atoms' orbitals, made orthogonal by Löwdin's method, and our own script averages over energy, so counts and shares are approximate.", "A shell's centre is the mean energy of the middle 80% of its filled states, over all its element's atoms, and its marks are the means around their 10% and 90% points. Its count includes its share of the bonds, so a formally empty shell has one too.", "Energies are from the Fermi level, and states are counted down to −17 eV. A shell may have gaps between its marks, so its centre is a mean and needn't be a level. Weight in a distant band can pull a mark far out, and the centre too.", "Densities of states are of both spins, and are converged to about 5%, except beside narrow peaks and in dips. Those at the Fermi level are averaged over about 0.1 eV, so beside a steep edge they take in its tail.", "The rest of the states lies in shells that aren't named, such as most elements' outer s, or in no orbital, as between the atoms. Most metals' empty p shells aren't projected on, so their neighbours' counts and shares take in part of that weight.", "The d shell of Sc is wide enough to take in part of the neighbours' states, so its weight in the filled states and at the Fermi level can be too high.", "These states are calculated without spin–orbit coupling, which would split In 5p and Te 5p."], "values": {"filled_shells": {"Sc 3d": {"electrons_per_atom": 1.8, "centre_eV": -2.58, "lower_mark_eV": null, "upper_mark_eV": -0.4}, "In 5s": {"electrons_per_atom": 1.3, "centre_eV": -5.66, "lower_mark_eV": -6.7, "upper_mark_eV": -3.8}, "In 5p": {"electrons_per_atom": 2.7, "centre_eV": -1.51, "lower_mark_eV": -5.0, "upper_mark_eV": -0.5}, "As 4s": {"electrons_per_atom": 1.6, "centre_eV": -11.47, "lower_mark_eV": -11.8, "upper_mark_eV": -10.7}, "As 4p": {"electrons_per_atom": 4.1, "centre_eV": -3.37, "lower_mark_eV": -5.0, "upper_mark_eV": -2.5}, "Te 5s": {"electrons_per_atom": 1.7, "centre_eV": -12.39, "lower_mark_eV": -12.9, "upper_mark_eV": -11.3}, "Te 5p": {"electrons_per_atom": 4.7, "centre_eV": -4.01, "lower_mark_eV": -5.5, "upper_mark_eV": -2.6}}, "states_at_the_fermi_level_per_eV_per_atom": 0.4, "mean_states_per_eV_per_atom_in_ranges_from_the_fermi_level": {"−1.5 to 0 eV": 0.37, "−0.3 to 0 eV": 0.3, "0 to 0.3 eV": 0.5, "0 to 1.5 eV": 0.91}, "shares_at_the_fermi_level_percent": {"Sc 3d": 79, "In 5p": 9, "Te 5p": 5, "As 4p": 2, "the rest": 5}, "states_at_the_fermi_level_per_eV_per_atom_of_its_element": {"Sc 3d": 0.63, "In 5s": 0.004, "In 5p": 0.43, "As 4s": 0.003, "As 4p": 0.043, "Te 5s": 0.003, "Te 5p": 0.077}}, "structure": {"cell": {"a": 17.794, "b": 4, "c": 8.265, "beta": 103.85}, "sites": [["Sc", "4i", 0.1658, 0, 0.1091], ["Sc", "4i", 0.1757, 0, 0.5663], ["Sc", "4i", 0.4913, 0, 0.7488], ["In", "2a", 0, 0, 0], ["As", "4i", 0.3319, 0, 0.662], ["Te", "2c", 0, 0, 0.5], ["Te", "4i", 0.3345, 0, 0.1675]], "relaxed_in": "r²SCAN", "starting_structure": "a calculated one from the Alexandria database"}, "ground_state": {"method": "r²SCAN", "program": "our DFT code", "energy_above_hull_meV_per_atom": 84, "magnetic_order": "none"}, "notes_on_the_results": {"notes": ["Part of Sc 3d lies far down, among the s bands, which pull its lower mark down to −7.0 eV, so that isn't given as a value.", "Within 1.5 eV of the Fermi level the density of states, per eV and atom and averaged over about 0.1 eV, is highest (2.11) at the upper end of that range. Within 1.5 eV of the Fermi level it is lowest (0.11) at −1.40 eV."]}, "run_times": {"this_property": ["Our DFT code, r²SCAN single point with density of states (12 atoms, 405 k-points, 2,312-point k-mesh for the density of states): 2.5 min on 16 vCPUs (Intel Xeon)."]}}